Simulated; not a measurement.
{"formula": "BaZnPb", "space_group": "P6_3/mmc", "property": "plasma frequency and Fermi velocity", "method": {"name": "r²SCAN", "program": "The DFT code and BoltzTraP2 26.3.1", "known_error": "In our tests on 28 metals, its plasma frequencies missed the measured ones by 13% in the median and were mostly too high, most of all in the magnets Fe and FeSn, at 1.7 and 2.6 times the measured."}, "notes": ["BoltzTraP2 interpolated the bands from 10660 irreducible k-points. The sums over the Fermi surface are at 300 K, without spin–orbit coupling. The plasma frequency is Drude's, unscreened. All electrons are taken to have one mean free path λ, which isn't calculated. Correlations that make electrons heavier are left out."], "caution": "Some of these results are doubtful; see the notes after them.", "structure": {"cell": {"a": 4.804, "c": 9.911}, "sites": [["Ba", "2a", 0, 0, 0], ["Zn", "2c", "1/3", "2/3", 0.25], ["Pb", "2d", "1/3", "2/3", 0.75]], "relaxed_in": "r²SCAN", "starting_structure": "a measured one from the Crystallography Open Database"}, "values": {"plasma_frequency_eV": 1.29, "rms_fermi_velocity_1e5_m_per_s": 3.88, "resistivity_times_mean_free_path_1e-16_ohm_m2": 140, "lowest_plasma_frequency_eV": 0.68, "highest_plasma_frequency_eV": 1.5, "resistivity_times_mean_free_path_along_best_axis_1e-16_ohm_m2": 110, "resistivity_times_mean_free_path_along_worst_axis_1e-16_ohm_m2": 300}, "ground_state": {"method": "r²SCAN", "program": "dft", "energy_above_hull_meV_per_atom": 19, "magnetic_order": "none"}, "notes_on_the_results": {"notes": ["The plasma frequency is 1.50 eV in the ab plane and 0.68 along c, with a root mean square of 1.29. On their own k-mesh, these sums have 0.14 states per eV and atom at the Fermi level.", "The resistivity times λ is 110 × 10⁻¹⁶ Ω m² in the ab plane and 300 along c, with a harmonic mean of 140.", "In this method it has few carriers, whose number rests on a slight overlap of the bands, so these figures are only rough.", "The remaining notes are on the crystal's structure and ground state.", "Spin–orbit coupling takes the ground state's density of states at the Fermi level from 0.13 to 0.16 per eV per atom."]}, "run_times": {"this_property": ["r²SCAN single point with band energies, 2 runs (6 atoms, 256 k-points): 17 s (bands at 42 k-points) and 23 s (bands at 96 k-points) on 4 vCPUs (AMD EPYC).", "r²SCAN single point with band energies, 17 runs (6 atoms, 256 k-points): from 9 s (bands at 240 k-points) to 37 s (bands at 1,777 k-points) on 16 vCPUs (AMD EPYC), summing to 5.8 min.", "BoltzTraP2, band interpolation and Boltzmann transport, 5 runs (6 atoms, 7 bands): from 5 s (96 irreducible k-points) to 19 s (1,400 irreducible k-points) on 4 vCPUs (AMD EPYC), summing to 44 s.", "BoltzTraP2, band interpolation and Boltzmann transport, 2 runs (6 atoms, 7 bands): 95 s (3,794 irreducible k-points) and 13 min (10,660 irreducible k-points) on 32 vCPUs (Intel Xeon).", "Together these used 9.6 vCPU-hours."]}}